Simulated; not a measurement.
{"formula": "TiCo4Al5", "space_group": "P4/mmm", "property": "Bader charges", "method": {"name": "r²SCAN, with Bader's analysis of the density", "program": "our DFT code", "known_error": "In our tests on over 100 crystals, our DFT code's and VASP's mean charges of an element differed by 0.01 e in the median, and by about 0.3 e at most, in perchlorates, where our DFT code's match a calculation with all the electrons."}, "notes": ["Sites are numbered by element in the order of the structure's list, and are given only where an element's atoms differ by 0.05 e or more.", "A Bader charge is not an oxidation state: in a salt it's usually smaller, and in an alloy it also counts how the atoms share the space.", "Our own script averages the atoms' charges, and gives any maximum of the density on a bond between two like atoms of a non-metal or metalloid to those atoms.", "Electrons between the atoms, as in an electride, count as an atom's unless the density has a maximum there.", "The remaining notes are on the crystal's structure and ground state.", "r²SCAN puts the magnetic metals Cr, Fe and Co too low in energy beside many of their compounds, so one that has been made can seem unstable, most of all where that element is among its competing phases."], "caution": "The crystal's structure or ground state is in some doubt; see the notes after the results.", "structure": {"cell": {"a": 2.829, "c": 15.358}, "sites": [["Ti", "1a", 0, 0, 0], ["Co", "2g", 0, 0, 0.2223], ["Co", "2g", 0, 0, 0.4077], ["Al", "1d", 0.5, 0.5, 0.5], ["Al", "2h", 0.5, 0.5, 0.1302], ["Al", "2h", 0.5, 0.5, 0.3148]], "relaxed_in": "r²SCAN", "starting_structure": "a calculated one from the Alexandria database"}, "values": {"mean_charges_e": {"Ti": 0.74, "Co": -2.13, "Al": 1.56}, "charges_of_unlike_sites_e": {"Co1": -2.23, "Co2": -2.03, "Al1": 2.03, "Al2": 0.85, "Al3": 2.03}, "mean_basin_volumes_Å3": {"Ti": 13.0, "Co": 18.4, "Al": 7.3}}, "ground_state": {"method": "r²SCAN", "program": "our DFT code", "energy_above_hull_meV_per_atom": 24, "magnetic_order": "antiferromagnetic"}, "notes_on_the_results": {"notes": ["The remaining notes are on the crystal's structure and ground state.", "DFT often gives a metal weak moments that the real one lacks, so this one's may not be real.", "In its magnetic order, a distortion strains the crystal by up to 0.7%, which is averaged out in the structure that is given."]}, "run_times": {"this_property": ["Our DFT code, r²SCAN single point with Bader charges (20 atoms, 392 k-points, spin-polarised): 3.0 min on 16 vCPUs (AMD EPYC)."]}}